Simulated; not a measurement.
{"formula": "Na2S", "space_group": "Fm-3m", "property": "stiffness", "units": {"bulk modulus": "GPa", "isotropic shear modulus": "GPa", "isotropic Young's modulus": "GPa", "elastic constant C₁₁": "GPa", "elastic constant C₁₂": "GPa", "elastic constant C₁₃": "GPa", "elastic constant C₃₃": "GPa", "elastic constant C₄₄": "GPa", "elastic constant C₆₆": "GPa"}, "notes": ["The starting structure is a measured one from the Crystallography Open Database, with 3 atoms in the primitive cell.", "A method without structure_from relaxed the crystal itself. Its time sums all of its runs on this crystal, with any search of magnetic orders. A method with structure_from starts from that ground state, whose runs its time leaves out, and so does one with relaxed_again_from, which then relaxes the crystal by its own method. Runs on elements and free atoms, which many crystals share, are mostly left out too. Machines differ, so like runs' times can differ severalfold. K-points are counted before symmetry."], "calculated": {"learned potentials": [{"method": "PET-MAD, Reuss's bound at 300 K, on a structure that the potential relaxed and DFT didn't", "program": "the learned potential PET-MAD", "relaxed_again_from": "r²SCAN", "calculation": "quasi-harmonic phonons in a learned potential", "values": {"bulk modulus": 26.7}, "details": {"bulk modulus": "and 28.9 at 0 K without vibrations"}, "vCPU_hours": 0.049, "longest_run": "The learned potential PET-MAD, relaxation, and quasi-harmonic phonons in supercells (3-atom unit cell): 34 s on 4 vCPUs (AMD EPYC)"}, {"method": "PET-OMAD, Reuss's bound at 300 K, on a structure that the potential relaxed and DFT didn't", "program": "the learned potential PET-OMAD", "relaxed_again_from": "r²SCAN", "calculation": "quasi-harmonic phonons in a learned potential", "values": {"bulk modulus": 26.7}, "details": {"bulk modulus": "and 29.4 at 0 K without vibrations"}, "vCPU_hours": 0.047, "longest_run": "The learned potential PET-OMAD, relaxation, and quasi-harmonic phonons in supercells (3-atom unit cell): 29 s on 4 vCPUs (AMD EPYC)"}, {"method": "PET-OMat, Reuss's bound at 300 K, on a structure that the potential relaxed and DFT didn't", "program": "the learned potential PET-OMat", "relaxed_again_from": "r²SCAN", "calculation": "quasi-harmonic phonons in a learned potential", "values": {"bulk modulus": 22.8}, "details": {"bulk modulus": "and 27.0 at 0 K without vibrations"}, "vCPU_hours": 0.043, "longest_run": "The learned potential PET-OMat, relaxation, and quasi-harmonic phonons in supercells (3-atom unit cell): 30 s on 4 vCPUs (AMD EPYC)"}], "the local density approximation": [{"method": "LDA", "program": "our DFT code", "structure_from": "LDA", "calculation": "small strains", "values": {"bulk modulus": 33.6, "isotropic shear modulus": 20.1, "isotropic Young's modulus": 50.4, "isotropic Poisson's ratio": 0.25, "elastic constant C₁₁": 61.0, "elastic constant C₁₂": 19.8, "elastic constant C₁₃": 19.8, "elastic constant C₃₃": 61.0, "elastic constant C₄₄": 19.9, "elastic constant C₆₆": 19.9}, "vCPU_hours": 0.0044, "longest_run": "Our DFT code, LDA relaxation in a fixed cell for the elastic constants (3 atoms, 7×7×7 k-mesh, 2 steps): 2 s on 4 vCPUs (AMD EPYC)"}], "GGAs": [{"method": "AM05", "program": "VASP 6.6.1", "structure_from": "AM05", "calculation": "small strains", "values": {"bulk modulus": 27.5, "isotropic shear modulus": 18.0, "isotropic Young's modulus": 44.3, "isotropic Poisson's ratio": 0.231, "elastic constant C₁₁": 53.4, "elastic constant C₁₂": 14.6, "elastic constant C₁₃": 14.6, "elastic constant C₃₃": 53.4, "elastic constant C₄₄": 17.1, "elastic constant C₆₆": 17.1}}, {"method": "BLYP", "program": "our DFT code", "structure_from": "BLYP", "calculation": "small strains", "values": {"bulk modulus": 26.5, "isotropic shear modulus": 18.0, "isotropic Young's modulus": 44.0, "isotropic Poisson's ratio": 0.223, "elastic constant C₁₁": 52.2, "elastic constant C₁₂": 13.6, "elastic constant C₁₃": 13.6, "elastic constant C₃₃": 52.2, "elastic constant C₄₄": 17.2, "elastic constant C₆₆": 17.2}, "vCPU_hours": 0.0044, "longest_run": "Our DFT code, BLYP relaxation in a fixed cell for the elastic constants (3 atoms, 6×6×6 k-mesh, 3 steps): 2 s on 4 vCPUs (AMD EPYC)"}, {"method": "PBE", "program": "our DFT code", "structure_from": "PBE", "calculation": "small strains", "values": {"bulk modulus": 28.2, "isotropic shear modulus": 18.1, "isotropic Young's modulus": 44.7, "isotropic Poisson's ratio": 0.235, "elastic constant C₁₁": 53.8, "elastic constant C₁₂": 15.3, "elastic constant C₁₃": 15.3, "elastic constant C₃₃": 53.8, "elastic constant C₄₄": 17.4, "elastic constant C₆₆": 17.4}, "vCPU_hours": 0.011, "longest_run": "Our DFT code, PBE relaxation in a fixed cell for the elastic constants (3 atoms, 7×7×7 k-mesh, 3 steps): 5 s on 4 vCPUs (Intel Xeon)"}, {"method": "PBEsol", "program": "our DFT code", "structure_from": "PBEsol", "calculation": "small strains", "values": {"bulk modulus": 29.4, "isotropic shear modulus": 18.4, "isotropic Young's modulus": 45.7, "isotropic Poisson's ratio": 0.241, "elastic constant C₁₁": 55.4, "elastic constant C₁₂": 16.4, "elastic constant C₁₃": 16.4, "elastic constant C₃₃": 55.4, "elastic constant C₄₄": 17.7, "elastic constant C₆₆": 17.7}, "vCPU_hours": 0.0044, "longest_run": "Our DFT code, PBEsol relaxation in a fixed cell for the elastic constants (3 atoms, 7×7×7 k-mesh, 3 steps): 2 s on 4 vCPUs (AMD EPYC)"}, {"method": "PBEsol, Reuss's bound at 300 K, on the crystal relaxed again in that", "program": "Our DFT code; the learned potential PET-OMAD; the learned potential PET-MAD; the learned potential PET-OMat", "relaxed_again_from": "r²SCAN", "calculation": "quasi-harmonic phonons", "notes": ["Learned potentials only chose its wavevectors and screened its stability."], "values": {"bulk modulus": 26.7}, "details": {"bulk modulus": "and 29.5 at 0 K without vibrations"}, "vCPU_hours": 0.34, "longest_run": "Our DFT code, PBEsol single point (12 atoms, 84 k-points): 17 s on 4 vCPUs (Intel Xeon)"}, {"method": "revPBE", "program": "our DFT code", "structure_from": "revPBE", "calculation": "small strains", "values": {"bulk modulus": 25.3, "isotropic shear modulus": 17.0, "isotropic Young's modulus": 41.8, "isotropic Poisson's ratio": 0.225, "elastic constant C₁₁": 50.2, "elastic constant C₁₂": 12.9, "elastic constant C₁₃": 12.9, "elastic constant C₃₃": 50.2, "elastic constant C₄₄": 16.1, "elastic constant C₆₆": 16.1}, "vCPU_hours": 0.0044, "longest_run": "Our DFT code, revPBE relaxation in a fixed cell for the elastic constants (3 atoms, 6×6×6 k-mesh, 3 steps): 2 s on 4 vCPUs (AMD EPYC)"}, {"method": "RPBE", "program": "our DFT code", "structure_from": "RPBE", "calculation": "small strains", "values": {"bulk modulus": 25.4, "isotropic shear modulus": 17.1, "isotropic Young's modulus": 41.8, "isotropic Poisson's ratio": 0.225, "elastic constant C₁₁": 50.1, "elastic constant C₁₂": 13.0, "elastic constant C₁₃": 13.0, "elastic constant C₃₃": 50.1, "elastic constant C₄₄": 16.1, "elastic constant C₆₆": 16.1}, "vCPU_hours": 0.0044, "longest_run": "Our DFT code, RPBE relaxation in a fixed cell for the elastic constants (3 atoms, 6×6×6 k-mesh, 3 steps): 2 s on 4 vCPUs (AMD EPYC)"}], "GGAs with dispersion forces": [{"method": "BEEF-vdW", "program": "VASP 6.6.1", "structure_from": "BEEF-vdW", "calculation": "small strains", "values": {"bulk modulus": 29.8, "isotropic shear modulus": 19.4, "isotropic Young's modulus": 47.8, "isotropic Poisson's ratio": 0.233, "elastic constant C₁₁": 55.8, "elastic constant C₁₂": 16.8, "elastic constant C₁₃": 16.8, "elastic constant C₃₃": 55.8, "elastic constant C₄₄": 19.3, "elastic constant C₆₆": 19.3}}, {"method": "optB86b-vdW", "program": "VASP 6.6.1", "structure_from": "optB86b-vdW", "calculation": "small strains", "values": {"bulk modulus": 29.5, "isotropic shear modulus": 18.5, "isotropic Young's modulus": 45.9, "isotropic Poisson's ratio": 0.241, "elastic constant C₁₁": 55.0, "elastic constant C₁₂": 16.7, "elastic constant C₁₃": 16.7, "elastic constant C₃₃": 55.0, "elastic constant C₄₄": 18.0, "elastic constant C₆₆": 18.0}}, {"method": "optB88-vdW", "program": "VASP 6.6.1", "structure_from": "optB88-vdW", "calculation": "small strains", "values": {"bulk modulus": 30.0, "isotropic shear modulus": 18.8, "isotropic Young's modulus": 46.6, "isotropic Poisson's ratio": 0.241, "elastic constant C₁₁": 55.8, "elastic constant C₁₂": 17.1, "elastic constant C₁₃": 17.1, "elastic constant C₃₃": 55.8, "elastic constant C₄₄": 18.4, "elastic constant C₆₆": 18.4}}, {"method": "PBE+D3", "program": "our DFT code", "structure_from": "PBE+D3", "calculation": "small strains", "values": {"bulk modulus": 31.9, "isotropic shear modulus": 19.1, "isotropic Young's modulus": 47.9, "isotropic Poisson's ratio": 0.25, "elastic constant C₁₁": 57.6, "elastic constant C₁₂": 19.1, "elastic constant C₁₃": 19.1, "elastic constant C₃₃": 57.6, "elastic constant C₄₄": 19.1, "elastic constant C₆₆": 19.1}, "vCPU_hours": 0.01, "longest_run": "Our DFT code, PBE+D3 relaxation in a fixed cell for the elastic constants (3 atoms, 7×7×7 k-mesh, 3 steps): 5 s on 4 vCPUs (Intel Xeon)"}, {"method": "rev-vdW-DF2", "program": "VASP 6.6.1", "structure_from": "rev-vdW-DF2", "calculation": "small strains", "values": {"bulk modulus": 29.2, "isotropic shear modulus": 18.5, "isotropic Young's modulus": 45.9, "isotropic Poisson's ratio": 0.238, "elastic constant C₁₁": 55.0, "elastic constant C₁₂": 16.3, "elastic constant C₁₃": 16.3, "elastic constant C₃₃": 55.0, "elastic constant C₄₄": 18.0, "elastic constant C₆₆": 18.0}}, {"method": "revPBE+D3", "program": "our DFT code", "structure_from": "revPBE+D3", "calculation": "small strains", "values": {"bulk modulus": 31.7, "isotropic shear modulus": 18.7, "isotropic Young's modulus": 46.8, "isotropic Poisson's ratio": 0.254, "elastic constant C₁₁": 56.2, "elastic constant C₁₂": 19.5, "elastic constant C₁₃": 19.5, "elastic constant C₃₃": 56.2, "elastic constant C₄₄": 18.9, "elastic constant C₆₆": 18.9}, "vCPU_hours": 0.0044, "longest_run": "Our DFT code, revPBE+D3 relaxation in a fixed cell for the elastic constants (3 atoms, 7×7×7 k-mesh, 2 steps): 2 s on 4 vCPUs (AMD EPYC)"}, {"method": "rVV10", "program": "VASP 6.6.1", "structure_from": "rVV10", "calculation": "small strains", "values": {"bulk modulus": 30.4, "isotropic shear modulus": 18.5, "isotropic Young's modulus": 46.2, "isotropic Poisson's ratio": 0.246, "elastic constant C₁₁": 55.9, "elastic constant C₁₂": 17.6, "elastic constant C₁₃": 17.6, "elastic constant C₃₃": 55.9, "elastic constant C₄₄": 18.1, "elastic constant C₆₆": 18.1}}, {"method": "vdW-DF-cx", "program": "VASP 6.6.1", "structure_from": "vdW-DF-cx", "calculation": "small strains", "values": {"bulk modulus": 27.8, "isotropic shear modulus": 17.7, "isotropic Young's modulus": 43.8, "isotropic Poisson's ratio": 0.238, "elastic constant C₁₁": 52.8, "elastic constant C₁₂": 15.3, "elastic constant C₁₃": 15.3, "elastic constant C₃₃": 52.8, "elastic constant C₄₄": 17.0, "elastic constant C₆₆": 17.0}}, {"method": "vdW-DF2", "program": "VASP 6.6.1", "structure_from": "vdW-DF2", "calculation": "small strains", "values": {"bulk modulus": 28.4, "isotropic shear modulus": 18.5, "isotropic Young's modulus": 45.6, "isotropic Poisson's ratio": 0.233, "elastic constant C₁₁": 54.1, "elastic constant C₁₂": 15.6, "elastic constant C₁₃": 15.6, "elastic constant C₃₃": 54.1, "elastic constant C₄₄": 18.0, "elastic constant C₆₆": 18.0}}, {"method": "vdW-DF3-opt2", "program": "VASP 6.6.1", "structure_from": "vdW-DF3-opt2", "calculation": "small strains", "values": {"bulk modulus": 30.2, "isotropic shear modulus": 18.8, "isotropic Young's modulus": 46.8, "isotropic Poisson's ratio": 0.242, "elastic constant C₁₁": 56.2, "elastic constant C₁₂": 17.2, "elastic constant C₁₃": 17.2, "elastic constant C₃₃": 56.2, "elastic constant C₄₄": 18.4, "elastic constant C₆₆": 18.4}}], "meta-GGAs": [{"method": "LAK", "program": "VASP 6.6.1", "structure_from": "LAK", "calculation": "small strains", "values": {"bulk modulus": 33.1, "isotropic shear modulus": 22.2, "isotropic Young's modulus": 54.4, "isotropic Poisson's ratio": 0.226, "elastic constant C₁₁": 61.9, "elastic constant C₁₂": 18.6, "elastic constant C₁₃": 18.6, "elastic constant C₃₃": 61.9, "elastic constant C₄₄": 22.6, "elastic constant C₆₆": 22.6}}, {"method": "MS2", "program": "VASP 6.6.1", "structure_from": "MS2", "calculation": "small strains", "values": {"bulk modulus": 30.5, "isotropic shear modulus": 20.3, "isotropic Young's modulus": 49.8, "isotropic Poisson's ratio": 0.228, "elastic constant C₁₁": 57.4, "elastic constant C₁₂": 17.1, "elastic constant C₁₃": 17.1, "elastic constant C₃₃": 57.4, "elastic constant C₄₄": 20.4, "elastic constant C₆₆": 20.4}}, {"method": "OFR2", "program": "VASP 6.6.1", "structure_from": "OFR2", "calculation": "small strains", "values": {"bulk modulus": 33.8, "isotropic shear modulus": 19.7, "isotropic Young's modulus": 49.6, "isotropic Poisson's ratio": 0.256, "elastic constant C₁₁": 61.4, "elastic constant C₁₂": 20.0, "elastic constant C₁₃": 20.0, "elastic constant C₃₃": 61.4, "elastic constant C₄₄": 19.1, "elastic constant C₆₆": 19.1}}, {"method": "revTPSS", "program": "VASP 6.6.1", "structure_from": "revTPSS", "calculation": "small strains", "values": {"bulk modulus": 27.9, "isotropic shear modulus": 17.9, "isotropic Young's modulus": 44.2, "isotropic Poisson's ratio": 0.236, "elastic constant C₁₁": 53.5, "elastic constant C₁₂": 15.1, "elastic constant C₁₃": 15.1, "elastic constant C₃₃": 53.5, "elastic constant C₄₄": 17.1, "elastic constant C₆₆": 17.1}}, {"method": "r²SCAN", "program": "our DFT code", "structure_from": "r²SCAN", "calculation": "small strains", "values": {"bulk modulus": 30.8, "isotropic shear modulus": 19.7, "isotropic Young's modulus": 48.7, "isotropic Poisson's ratio": 0.236, "elastic constant C₁₁": 57.9, "elastic constant C₁₂": 17.2, "elastic constant C₁₃": 17.2, "elastic constant C₃₃": 57.9, "elastic constant C₄₄": 19.3, "elastic constant C₆₆": 19.3}, "vCPU_hours": 0.014, "longest_run": "Our DFT code, r²SCAN relaxation in a fixed cell for the elastic constants (3 atoms, 7×7×7 k-mesh, 3 steps): 9 s on 4 vCPUs (Intel Xeon 6975P-C)"}, {"method": "r²SCAN", "program": "VASP 6.6.1", "structure_from": "r²SCAN", "calculation": "small strains", "values": {"bulk modulus": 30.8, "isotropic shear modulus": 20.8, "isotropic Young's modulus": 51.0, "isotropic Poisson's ratio": 0.225, "elastic constant C₁₁": 58.3, "elastic constant C₁₂": 17.1, "elastic constant C₁₃": 17.1, "elastic constant C₃₃": 58.3, "elastic constant C₄₄": 21.0, "elastic constant C₆₆": 21.0}}, {"method": "r²SCAN+D3", "program": "our DFT code", "structure_from": "r²SCAN+D3", "calculation": "small strains", "values": {"bulk modulus": 32.8, "isotropic shear modulus": 20.3, "isotropic Young's modulus": 50.6, "isotropic Poisson's ratio": 0.243, "elastic constant C₁₁": 60.1, "elastic constant C₁₂": 19.2, "elastic constant C₁₃": 19.2, "elastic constant C₃₃": 60.1, "elastic constant C₄₄": 20.3, "elastic constant C₆₆": 20.3}, "vCPU_hours": 0.019, "longest_run": "Our DFT code, r²SCAN+D3 relaxation in a fixed cell for the elastic constants (3 atoms, 7×7×7 k-mesh, 3 steps): 9 s on 4 vCPUs (Intel Xeon)"}, {"method": "r²SCAN+D4", "program": "our DFT code", "structure_from": "r²SCAN+D4", "calculation": "small strains", "values": {"bulk modulus": 31.4, "isotropic shear modulus": 20.0, "isotropic Young's modulus": 49.5, "isotropic Poisson's ratio": 0.237, "elastic constant C₁₁": 58.6, "elastic constant C₁₂": 17.8, "elastic constant C₁₃": 17.8, "elastic constant C₃₃": 58.6, "elastic constant C₄₄": 19.7, "elastic constant C₆₆": 19.7}, "vCPU_hours": 0.026, "longest_run": "Our DFT code, r²SCAN+D4 relaxation in a fixed cell for the elastic constants (3 atoms, 7×7×7 k-mesh, 3 steps): 9 s on 4 vCPUs (Intel Xeon)"}, {"method": "r²SCAN+rVV10", "program": "our DFT code", "structure_from": "r²SCAN+rVV10", "calculation": "small strains", "values": {"bulk modulus": 31.8, "isotropic shear modulus": 20.0, "isotropic Young's modulus": 49.5, "isotropic Poisson's ratio": 0.24, "elastic constant C₁₁": 58.9, "elastic constant C₁₂": 18.3, "elastic constant C₁₃": 18.3, "elastic constant C₃₃": 58.9, "elastic constant C₄₄": 19.7, "elastic constant C₆₆": 19.7}, "vCPU_hours": 0.017, "longest_run": "Our DFT code, r²SCAN+rVV10 relaxation in a fixed cell for the elastic constants (3 atoms, 7×7×7 k-mesh, 3 steps): 8 s on 4 vCPUs (AMD EPYC)"}, {"method": "r²SCAN, Reuss's bound at 300 K", "program": "Our DFT code; the learned potential PET-OMAD; the learned potential PET-MAD; the learned potential PET-OMat", "structure_from": "r²SCAN", "calculation": "quasi-harmonic phonons", "notes": ["Learned potentials only chose its wavevectors and screened its stability."], "values": {"bulk modulus": 27.9}, "details": {"bulk modulus": "and 30.7 at 0 K without vibrations"}, "vCPU_hours": 0.55, "longest_run": "Our DFT code, r²SCAN single point (12 atoms, 60 k-points): 30 s on 4 vCPUs (Intel Xeon)"}], "hybrid functionals": [{"method": "B3LYP", "program": "our DFT code", "structure_from": "B3LYP", "calculation": "small strains in a hybrid", "notes": ["Our DFT code strained the relaxed crystal in B3LYP. Its stresses are corrected for a coarse k-mesh by runs of r²SCAN."], "values": {"bulk modulus": 29.1, "isotropic shear modulus": 19.3, "isotropic Young's modulus": 47.4, "isotropic Poisson's ratio": 0.228, "elastic constant C₁₁": 56.3, "elastic constant C₁₂": 15.5, "elastic constant C₁₃": 15.5, "elastic constant C₃₃": 56.3, "elastic constant C₄₄": 18.6, "elastic constant C₆₆": 18.6}, "vCPU_hours": 0.078, "longest_run": "Our DFT code, B3LYP relaxation in a fixed cell for the elastic constants (3 atoms, 4×4×4 k-mesh, 1 step): 7 s on 16 vCPUs (Intel Xeon)"}, {"method": "HSE06", "program": "our DFT code", "structure_from": "HSE06", "calculation": "small strains in HSE06", "notes": ["Our DFT code strained the relaxed crystal in HSE06. Its stresses are corrected for a coarse k-mesh by runs of r²SCAN."], "values": {"bulk modulus": 30.2, "isotropic shear modulus": 19.3, "isotropic Young's modulus": 47.7, "isotropic Poisson's ratio": 0.237, "elastic constant C₁₁": 57.3, "elastic constant C₁₂": 16.7, "elastic constant C₁₃": 16.7, "elastic constant C₃₃": 57.3, "elastic constant C₄₄": 18.6, "elastic constant C₆₆": 18.6}, "vCPU_hours": 0.049, "longest_run": "Our DFT code, r²SCAN relaxation in a fixed cell for the elastic constants (3 atoms, 7×7×7 k-mesh, 3 steps): 8 s on 4 vCPUs (Intel Xeon)"}, {"method": "HSE06+D3", "program": "our DFT code", "structure_from": "HSE06+D3", "calculation": "small strains in HSE06", "notes": ["Our DFT code strained the relaxed crystal in HSE06+D3. Its stresses are corrected for a coarse k-mesh by runs of r²SCAN+rVV10."], "values": {"bulk modulus": 35.8, "isotropic shear modulus": 20.7, "isotropic Young's modulus": 52.2, "isotropic Poisson's ratio": 0.257, "elastic constant C₁₁": 62.8, "elastic constant C₁₂": 22.3, "elastic constant C₁₃": 22.3, "elastic constant C₃₃": 62.8, "elastic constant C₄₄": 21.1, "elastic constant C₆₆": 21.1}, "vCPU_hours": 0.11, "longest_run": "Our DFT code, r²SCAN+rVV10 relaxation in a fixed cell for the elastic constants (3 atoms, 7×7×7 k-mesh, 3 steps): 14 s on 4 vCPUs (Intel Xeon)"}, {"method": "HSEsol", "program": "our DFT code", "structure_from": "HSEsol", "calculation": "small strains in a hybrid", "notes": ["Our DFT code strained the relaxed crystal in HSEsol. Its stresses are corrected for a coarse k-mesh by runs of r²SCAN."], "values": {"bulk modulus": 31.0, "isotropic shear modulus": 19.6, "isotropic Young's modulus": 48.6, "isotropic Poisson's ratio": 0.239, "elastic constant C₁₁": 58.4, "elastic constant C₁₂": 17.4, "elastic constant C₁₃": 17.4, "elastic constant C₃₃": 58.4, "elastic constant C₄₄": 19.0, "elastic constant C₆₆": 19.0}, "vCPU_hours": 0.097, "longest_run": "Our DFT code, HSEsol relaxation in a fixed cell for the elastic constants (3 atoms, 4×4×4 k-mesh, 2 steps): 10 s on 16 vCPUs (Intel Xeon)"}, {"method": "PBE0", "program": "our DFT code", "structure_from": "PBE0", "calculation": "small strains in a hybrid", "notes": ["Our DFT code strained the relaxed crystal in PBE0. Its stresses are corrected for a coarse k-mesh by runs of r²SCAN."], "values": {"bulk modulus": 30.1, "isotropic shear modulus": 19.3, "isotropic Young's modulus": 47.7, "isotropic Poisson's ratio": 0.236, "elastic constant C₁₁": 57.2, "elastic constant C₁₂": 16.6, "elastic constant C₁₃": 16.6, "elastic constant C₃₃": 57.2, "elastic constant C₄₄": 18.6, "elastic constant C₆₆": 18.6}, "vCPU_hours": 0.069, "longest_run": "Our DFT code, PBE0 relaxation in a fixed cell for the elastic constants (3 atoms, 4×4×4 k-mesh, 1 step): 6 s on 16 vCPUs (Intel Xeon)"}, {"method": "r²SCAN0", "program": "our DFT code", "structure_from": "r²SCAN0", "calculation": "small strains in a hybrid", "notes": ["Our DFT code strained the relaxed crystal in r²SCAN0. Its stresses are corrected for a coarse k-mesh by runs of r²SCAN."], "values": {"bulk modulus": 31.5, "isotropic shear modulus": 20.1, "isotropic Young's modulus": 49.8, "isotropic Poisson's ratio": 0.236, "elastic constant C₁₁": 59.3, "elastic constant C₁₂": 17.5, "elastic constant C₁₃": 17.5, "elastic constant C₃₃": 59.3, "elastic constant C₄₄": 19.6, "elastic constant C₆₆": 19.6}, "vCPU_hours": 0.092, "longest_run": "Our DFT code, r²SCAN0 relaxation in a fixed cell for the elastic constants (3 atoms, 4×4×4 k-mesh, 1 step): 7 s on 16 vCPUs (Intel Xeon)"}, {"method": "r²SCANh", "program": "our DFT code", "structure_from": "r²SCANh", "calculation": "small strains in a hybrid", "notes": ["Our DFT code strained the relaxed crystal in r²SCANh. Its stresses are corrected for a coarse k-mesh by runs of r²SCAN."], "values": {"bulk modulus": 30.7, "isotropic shear modulus": 19.8, "isotropic Young's modulus": 48.9, "isotropic Poisson's ratio": 0.234, "elastic constant C₁₁": 58.1, "elastic constant C₁₂": 17.0, "elastic constant C₁₃": 17.0, "elastic constant C₃₃": 58.1, "elastic constant C₄₄": 19.3, "elastic constant C₆₆": 19.3}, "vCPU_hours": 0.056, "longest_run": "Our DFT code, r²SCAN relaxation in a fixed cell for the elastic constants (3 atoms, 7×7×7 k-mesh, 3 steps): 5 s on 4 vCPUs (AMD EPYC)"}], "the RPA": [{"method": "RPA", "program": "our DFT code", "structure_from": "r²SCAN", "calculation": "the RPA on the bulk modulus", "uncertainty_of_the_calculation": {"bulk modulus": 1.6}, "notes": ["Only the RPA's energies were repeated. The cells and the curve's shape are the same in both results."], "values": {"bulk modulus": 31.2}, "vCPU_hours": 4.2, "longest_run": "Our DFT code, RPA@r²SCAN total energy at reduced cutoffs with its ground state (3 atoms, 4×4×4 k-mesh, 173 empty bands, 200 eV response cutoff): 2.0 min on 16 vCPUs (Intel Xeon)"}, {"method": "RPA", "program": "VASP 6.6.1; our DFT code", "structure_from": "r²SCAN", "calculation": "the RPA on the bulk modulus", "qualified_as": {"bulk modulus": "on PBEsol's orbitals, and not r²SCAN's"}, "uncertainty_of_the_calculation": {"bulk modulus": 2.3}, "values": {"bulk modulus": 31.4}}], "quantum Monte Carlo and coupled clusters": [{"method": "AFQMC, under hydrostatic pressure", "program": "Our DFT code; VASP 6.6.1", "structure_from": "r²SCAN", "calculation": "AFQMC on the volume", "qualified_as": {"bulk modulus": "in a supercell of 12 atoms, carried to the infinite crystal by the RPA"}, "uncertainty_of_the_calculation": {"bulk modulus": 3.0}, "notes": ["Our DFT code calculated the energy by auxiliary-field quantum Monte Carlo (AFQMC) at 20.81, 23.00 and 25.42 Å³ per atom, in a supercell of 12 atoms at one k-point, with a basis made from PBEsol's orbitals. VASP carried it to the infinite crystal by the random-phase approximation (RPA) on Hartree–Fock orbitals."], "values": {"bulk modulus": 30.2}}]}, "notes_on_the_results": {"notes_on_several_methods": [{"methods": ["LAK", "MS2", "OFR2", "revTPSS", "r²SCAN in VASP 6.6.1, on the structure from r²SCAN", "SCAN"]}]}}